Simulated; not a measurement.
{"formula": "La", "space_group": "P6_3/mmc", "property": "relaxed structure and ground state", "method": {"name": "optB86b-vdW", "program": "VASP 6.6.1", "in_general": "The crystal is relaxed with density functional theory in VASP, a plane-wave PAW code, using optB86b-vdW, a nonlocal van der Waals functional, with spin. DFT starts from a learned potential's guess (PET-MAD or PET-OMat) where that lies near the starting structure, and from the starting structure too where the guess goes far. A few collinear magnetic orders are tried wherever a moment survives, and the relaxation keeps the starting symmetry unless such an order lowers it. All this is at 0 K, for perfectly ordered crystals, without zero-point energy, spin–orbit coupling or a Hubbard U. VASP gives the energies, forces and stresses, and our own optimiser moves the atoms and the cell, with the stress corrected for the finite cutoff."}, "notes": ["Formation energy: 0.000 eV per atom, from double hcp La (space group P6_3/mmc)."], "structure": {"cell": {"a": 3.692, "c": 11.812}, "sites": [["La", "2a", 0, 0, 0], ["La", "2c", "1/3", "2/3", 0.25]], "relaxed_in": "optB86b-vdW", "starting_structure": "a measured one from the Crystallography Open Database", "before_relaxation": {"space_group": "P6_3/mmc", "cell": {"a": 3.77, "c": 12.159}, "sites": [["La", "2a", 0, 0, 0], ["La", "2c", "1/3", "2/3", 0.25]]}}, "values": {"volume_Å3_per_atom": 34.86, "density_g_per_cm3": 6.62, "formation_energy_eV_per_atom": 0.0, "band_gap_eV": 0.0, "magnetic_order": "none"}, "measured": ["Measured at an unlisted temperature: a = 3.770 Å and c = 12.159 Å (Wyckoff, Crystal Structures, volume 1, 1963; COD 9008525). The relaxed volume is 6.8% smaller."], "notes_on_the_results": {"notes": ["Relaxed La: space group P6_3/mmc, 4 atoms in the primitive cell, 34.86 Å³ per atom, 6.62 g/cm³", "Neighbours: La1 has 12 La (6 at 3.64 and 6 at 3.69 Å) [cuboctahedron]. La2 has 12 La (6 at 3.64 and 6 at 3.69 Å) [anticuboctahedron].", "Magnetism: no moments. No lower state came from starting with parallel or opposed spins.", "Band gap (optB86b-vdW): none, so it is a metal. The density of states at the Fermi level, averaged over about 0.1 eV, is 1.64 per eV per atom."]}, "run_times": {"this_calculation": ["VASP, optB86b-vdW single point, 7 runs (light settings): from 25 s (4 atoms, 300 k-points) to 2.4 min (8 atoms, 150 k-points, spin-polarised) on 16 vCPUs, summing to 6.2 min.", "The learned potential PET-OMat, finite-difference Hessian to precondition DFT's relaxation, 2 runs (4 atoms): 11 to 13 s each on 4 vCPUs (AMD EPYC).", "VASP, optB86b-vdW relaxation, 2 runs (4 atoms): 2.5 min (192 k-points, 5 steps) and 3.6 min (1,125 k-points, 4 steps) on 16 vCPUs (Intel Xeon).", "VASP, optB86b-vdW single point with band energies (4 atoms, 484 k-points, bands at 90 k-points): 77 s on 16 vCPUs (Intel Xeon).", "Together these used 3.7 vCPU-hours."]}}